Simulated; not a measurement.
{"formula": "Ca2RhIr3P4", "space_group": "P-4m2", "property": "Bader charges", "method": {"name": "r²SCAN, with Bader's analysis of the density", "program": "our DFT code", "known_error": "In our tests on over 100 crystals, our DFT code's and VASP's mean charges of an element differed by 0.01 e in the median, and by about 0.3 e at most, in perchlorates, where our DFT code's match a calculation with all the electrons."}, "notes": ["Sites are numbered by element in the order of the structure's list, and are given only where an element's atoms differ by 0.05 e or more.", "A Bader charge is not an oxidation state: in a salt it's usually smaller, and in an alloy it also counts how the atoms share the space.", "Our own script averages the atoms' charges, and gives any maximum of the density on a bond between two like atoms of a non-metal or metalloid to those atoms.", "Electrons between the atoms, as in an electride, count as an atom's unless the density has a maximum there.", "The values leave out spin–orbit coupling."], "structure": {"cell": {"a": 4.117, "c": 9.52}, "sites": [["Ca", "2g", 0, 0.5, 0.2596], ["Rh", "1a", 0, 0, 0], ["Ir", "1b", 0.5, 0.5, 0], ["Ir", "2g", 0, 0.5, 0.6171], ["P", "1c", 0.5, 0.5, 0.5], ["P", "1d", 0, 0, 0.5], ["P", "2g", 0, 0.5, 0.8631]], "relaxed_in": "r²SCAN", "starting_structure": "a calculated one from the Alexandria database"}, "values": {"mean_charges_e": {"Ca": 1.41, "Rh": -0.2, "Ir": -0.63, "P": -0.18}, "charges_of_unlike_sites_e": {"Ir1": -0.49, "Ir2": -0.7, "P1": -0.08, "P2": -0.08, "P3": -0.28}, "mean_basin_volumes_Å3": {"Ca": 12.2, "Rh": 17.2, "Ir": 19.8, "P": 15.1}}, "ground_state": {"method": "r²SCAN", "program": "our DFT code", "energy_above_hull_meV_per_atom": 77, "magnetic_order": "none"}, "repeats": [{"of": "Bader's analysis", "report": ["The program critic2 divided VASP's r²SCAN density of our DFT code's structure among the atoms by Bader's method.", "Bader charges, in e, as each element's mean: Ca +1.40, Rh −0.22, Ir −0.64 and P −0.16.", "Where an element's atoms differ, their charges by site are: Ir1 −0.49, Ir2 −0.72, P1 −0.06, P2 −0.06 and P3 −0.27."]}], "run_times": {"this_property": ["Our DFT code, r²SCAN single point with Bader charges (10 atoms, 576 k-points): 34 s on 4 vCPUs (Intel Xeon)."]}}